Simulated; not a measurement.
{"molecule": "NBr2", "what": "The cross section and rate for the ionisation of nitrogen dibromide by electrons, with its polarisability, in the gas", "formula": "Br2N", "about": "Each species is calculated as one molecule in vacuum, in its lowest form found. Molecules are chosen to fill series, and some have never been made.", "series": ["The ions of MBr2, in the gas", "The ions of NBrX, in the gas", "The ions of NX2, in the gas", "The ions of NH₂₋ₙBrₙ, in the gas", "The ions of NF₂₋ₙBrₙ, in the gas", "The ions of NCl₂₋ₙBrₙ, in the gas", "The ions of NBrₙ, in the gas"], "method": {"structure": "The lowest form found of the neutral, a doublet, from starts that the learned potential OrbMol-v2 proposed. It was relaxed in ωB97X-D3(BJ), in PySCF.", "cross_section": "The binary-encounter-Bethe (BEB) model of Kim and Rudd (Phys. Rev. A 50, 3954), a formula with no fitted constant, on the binding and kinetic energies of Hartree–Fock orbitals from PySCF 2.15.1. Those are in def2-TZVP. The level with the largest share (82%) of the orbital that ωB97X-D3(BJ)'s ion lacks is moved to ωB97M-V's vertical ionisation energy, as is any that lies above that, and the others keep Hartree–Fock's energies, which are often too deep. The rates depend strongly on those levels, so they're rougher than the peak. It's the total over all the ions that a collision gives, but leaves out excitation followed by autoionisation. Orbitals of like energies are listed together. Atoms beyond Ne have that basis uncontracted, and SBKJC core potentials, after Huo and Kim (Chem. Phys. Lett. 319, 576). Ionisation from those cores is left out.", "on_G₀W₀'s_levels": "The same sum, on ωB97X-D3(BJ)'s orbitals in that basis, with their binding energies from PySCF's G₀W₀ (density-fitted, by analytic continuation), and with no level moved. Each estimates a band of the photoelectron spectrum, without spin–orbit coupling, though beyond about 20 eV a real band often breaks up into satellites. Levels that DFT puts deeper than 40 eV only keep DFT's energies, and are marked so. A level's make-up is Löwdin's, in the free atoms' orbitals. Each spin has levels of its own, which only roughly stand for the ion's multiplets.", "dipole_and_polarisability": "ωB97M-V without its VV10 term, in PySCF, with all electrons in x2c-TZVPPall and diffuse functions. The polarisability is the electronic part alone, from the dipole in small static fields."}, "checks_against_measurements": ["On 13 measured peak cross sections of main-group molecules (etchants, CO2 and halides of Si, Ga, Ge and Sn), BEB on Hartree–Fock's levels is off by a mean of 1.54 Å² (20.6%), and it misses the limits that were set beforehand (20% in values, 50% in their differences, and 85% of those with the right sign). Its mean signed error is -9.8%, and its largest is 3.71 Å². Its differences between related molecules are 38% off, and 10 of the 11 that are clearly not zero have the right sign. On those 13, BEB on G₀W₀'s levels is off by 22.7%, and misses the limits too. On 7 more (alcohols, oxides of nitrogen and C2H2), which are too few to judge, the two are off by 12.5% and 20.6%, or 16.1% and 19.5% with a rough value for SiMe4.", "The rates, and the cross sections away from the peak, aren't checked.", "On 240 measured photoelectron bands up to 20 eV, of 50 small closed-shell molecules with no metal (matched in order), G₀W₀ is off by a mean of 0.24 eV (1.6%) and at most 1.0 eV, which passes the limit of 3% that was set beforehand. On 58 measured first bands of closed shells, many with heavy atoms, G₀W₀ is off by a mean of 0.15 eV (1.3%) and at most 0.5 eV, which passes the limit of 3% that was set beforehand. Radicals' aren't checked.", "On 16 measured polarisabilities (of hydrides, halides, three metallocenes and OsO4), ωB97M-V is off by a mean of 0.31 Å³ (3.6%), which passes the limit of 6% that was set beforehand, as do its trends. It had no case like this one, so this counts as unchecked."], "vertical_ionisation_energy_eV": {"ωB97M-V": 9.78, "PBE0-D3(BJ)": 9.79, "r²SCAN-D4": 9.64, "B2GP-PLYP-D3(BJ)": 9.58, "CCSD(T)": 9.58}, "Hartree–Fock_orbitals_[binding_eV,kinetic_eV,electrons]": [[11.2, 29.8, 2, "moved to the ionisation energy"], [11.4, 20.8, 2], [11.6, 27.6, 1], [11.7, 18.9, 1], [12.3, 19.1, 1], [13.2, 17.7, 1], [15.0, 26.4, 1], [15.8, 27.6, 1], [15.9, 32.3, 1], [16.4, 31.7, 1], [17.7, 41.5, 1], [23.6, 37.6, 1], [25.4, 32.2, 1], [29.0, 15.7, 2], [32.7, 27.2, 1], [34.9, 40.5, 1], [427.2, 602.5, 2]], "BEB_cross_section_Å²": {"10 eV": 0.0302, "12 eV": 0.432, "15 eV": 1.75, "20 eV": 4.0, "30 eV": 6.85, "50 eV": 9.01, "70 eV": 9.32, "100 eV": 8.88, "200 eV": 6.83, "500 eV": 3.9, "1000 eV": 2.34}, "its_peak": {"eV": 68, "Å²": 9.33}, "BEB_rate_coefficient_for_Maxwellian_electrons_m³_per_s": {"kT = 2 eV": {"value": 2.7e-16, "with_the_methods'_highest_and_lowest_ionisation_energies": [2.7e-16, 2.9e-16]}, "kT = 3 eV": {"value": 2.2e-15, "with_the_methods'_highest_and_lowest_ionisation_energies": [2.2e-15, 2.3e-15]}, "kT = 5 eV": {"value": 1.4e-14, "with_the_methods'_highest_and_lowest_ionisation_energies": [1.4e-14, 1.5e-14]}, "kT = 10 eV": {"value": 7e-14, "with_the_methods'_highest_and_lowest_ionisation_energies": [7e-14, 7.1e-14]}}, "on_G₀W₀'s_levels": {"G₀W₀_levels_[binding_eV,kinetic_eV,electrons,make-up]": [[10.0, 36.2, 1, "62% Br 4p, 37% N 2p"], [10.6, 32.4, 1, "65% Br 4p, 25% N 2p"], [10.9, 30.9, 1, "70% Br 4p, 22% N 2p"], [11.0, 20.3, 3, "99% Br 4p"], [11.7, 19.3, 1, "100% Br 4p"], [13.0, 20.3, 1, "75% Br 4p, 25% N 2p"], [13.9, 27.3, 1, "55% Br 4p, 36% N 2p"], [14.3, 29.5, 1, "49% Br 4p, 42% N 2p"], [14.6, 33.0, 1, "61% N 2p, 38% Br 4p"], [15.2, 29.7, 1, "55% Br 4p, 36% N 2p"], [15.5, 31.1, 1, "51% Br 4p, 39% N 2p"], [21.1, 38.1, 1, "46% Br 4s, 35% N 2s"], [21.9, 37.0, 1, "54% Br 4s, 31% N 2s"], [25.3, 15.9, 2, "85% Br 4s"], [28.2, 29.1, 1, "48% Br 4s, 38% N 2s"], [29.1, 33.9, 1, "46% N 2s, 40% Br 4s"], [395.4, 601.7, 2, "100% N 1s", "DFT's"]], "BEB_cross_section_Å²": {"10 eV": 0.00111, "12 eV": 0.475, "15 eV": 1.91, "20 eV": 4.39, "30 eV": 7.49, "50 eV": 9.8, "70 eV": 10.1, "100 eV": 9.59, "200 eV": 7.34, "500 eV": 4.18, "1000 eV": 2.5}, "its_peak": {"eV": 66, "Å²": 10.1}, "BEB_rate_coefficient_for_Maxwellian_electrons_m³_per_s": {"kT = 2 eV": 2.8e-16, "kT = 3 eV": 2.4e-15, "kT = 5 eV": 1.5e-14, "kT = 10 eV": 7.7e-14}, "agreement": "Its first level, at 9.98 eV, is 2% above ωB97M-V's vertical ionisation energy without its spin–orbit shift. Its peak is 8% above that on Hartree–Fock's levels, and its rate at kT = 3 eV is 8% above theirs."}, "in_ωB97M-V": {"dipole_moment_D": 0.94, "mean_polarisability_Å³": 8.33}, "atoms_in_ωB97X-D3(BJ)_Å": "N 0.000 0.000 0.000; Br -0.686 -0.169 1.695; Br 1.539 -0.981 -0.197", "run_times": ["ωB97X-D3(BJ) relaxations of a neutral species, with its vibrations, and its single points in four functionals and with spin–orbit coupling, and its ions at that structure, its Hartree–Fock orbitals and its dipole in small fields, in PySCF (3 atoms): 304 s on 4 vCPUs (AMD EPYC).", "ωB97X-D3(BJ) single points of a neutral and its cation, with the neutral's Hartree–Fock orbitals and G0W0 levels, in PySCF (3 atoms): 48 s on 4 vCPUs (AMD EPYC)."]}